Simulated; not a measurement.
{"formula": "KGeON", "space_group": "Pca2_1", "property": "second-order optical susceptibility", "method": {"name": "r²SCAN perturbation theory to third order, for the electrons at low frequency with the ions held", "program": "The DFT code, with our own scripts for the figures over directions", "known_error": "In our tests on 17 crystals with gaps over 1.5 eV in r²SCAN, a main entry was typically 15% from the one measured with infrared light and at worst 3 times it, in NaNO₂, and small entries were far rougher."}, "notes": ["The response has local fields but no excitons, and keeps r²SCAN's own gap, which is about 3.5 eV on its k-mesh, though a mesh can miss the band edges.", "d is half of χ⁽²⁾, in Voigt's notation with x, y and z along a, b and c. Symmetry, and Kleinman's at low frequency, gives the entries that aren't listed, and all change sign in the inverted crystal.", "A powder's d is Kurtz and Perry's root mean square over orientations, which ignores phase matching. The largest d is a size, without its sign.", "Miller's ratio is the powder's d over the cube of the mean linear susceptibility.", "The remaining notes are on the crystal's structure and ground state.", "The gap in r²SCAN is typically 20 to 30% too narrow, by our tests."], "structure": {"cell": {"a": 5.744, "b": 8.073, "c": 5.23}, "sites": [["K", "4a", 0.0461, 0.1372, 0], ["Ge", "4a", 0.091, 0.5949, 0.0302], ["O", "4a", 0.0295, 0.8044, 0.9964], ["N", "4a", 0.127, 0.5413, 0.3748]], "relaxed_in": "r²SCAN", "starting_structure": "a calculated one from the Materials Project"}, "values": {"powder_d_pm_per_V": 1.29, "largest_d_with_pump_and_harmonic_polarised_alike_pm_per_V": 2.94, "light_polarised_for_that_d": "along c", "d_pm_per_V": {"d33": 2.94, "d31": -1.08, "d32": -0.61}, "refractive_indices_for_light_polarised": {"along a": 1.853, "along b": 1.759, "along c": 1.885}, "miller_ratio_pm_per_V": 0.099}, "ground_state": {"method": "r²SCAN", "program": "dft", "energy_above_hull_meV_per_atom": 0, "magnetic_order": "none"}, "run_times": {"this_property": ["r²SCAN DFPT Raman tensors and χ⁽²⁾ with their ground state (16 atoms, 18 k-points, 120-point k-mesh for the density and further k-points of its own for the field's response): 1.7 min on 16 vCPUs (Intel Xeon)."]}}